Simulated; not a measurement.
{"formula": "Gd3Ag2Al7", "space_group": "R-3m", "property": "plasma frequency and Fermi velocity", "method": {"name": "r²SCAN", "program": "The DFT code and BoltzTraP2 26.3.1", "known_error": "In our tests on 28 metals, its plasma frequencies missed the measured ones by 13% in the median and were mostly too high, most of all in the magnets Fe and FeSn, at 1.7 and 2.6 times the measured."}, "notes": ["BoltzTraP2 interpolated the bands from 266 irreducible k-points. The sums over the Fermi surface are at 300 K, without spin–orbit coupling. The plasma frequency is Drude's, unscreened. All electrons are taken to have one mean free path λ, which isn't calculated. Correlations that make electrons heavier are left out.", "These are the figures of the magnetic order that is given, and can change much with that order.", "The remaining notes are on the crystal's structure and ground state.", "r²SCAN can choose the wrong magnetic order in a metal."], "caution": "The crystal's structure or ground state is in some doubt; see the notes after the results.", "values": {"plasma_frequency_eV": 3.67, "rms_fermi_velocity_1e5_m_per_s": 5.52, "resistivity_times_mean_free_path_1e-16_ohm_m2": 21.8, "lowest_plasma_frequency_eV": 3.22, "highest_plasma_frequency_eV": 3.88, "resistivity_times_mean_free_path_along_best_axis_1e-16_ohm_m2": 19.3, "resistivity_times_mean_free_path_along_worst_axis_1e-16_ohm_m2": 29.4, "spin_polarisation_of_current_percent": -40}, "structure": {"cell": {"a": 5.564, "c": 26.307}, "sites": [["Gd", "3a", 0, 0, 0], ["Gd", "6c", 0, 0, 0.1425], ["Ag", "6c", 0, 0, 0.3356], ["Al", "3b", 0, 0, 0.5], ["Al", "18h", 0.1632, 0.8368, 0.2504]], "relaxed_in": "r²SCAN", "starting_structure": "a measured one from the Crystallography Open Database"}, "ground_state": {"method": "r²SCAN", "program": "dft", "energy_above_hull_meV_per_atom": 0, "magnetic_order": "ferromagnetic", "kind_of_order_is_decided_in_this_method": false}, "notes_on_the_results": {"notes": ["The plasma frequency is 3.88 eV in the ab plane and 3.22 along c, with a root mean square of 3.67.", "The resistivity times λ is 19.3 × 10⁻¹⁶ Ω m² in the ab plane and 29.4 along c, with a harmonic mean of 21.8.", "The mean plasma frequency is 2.02 eV for the majority spin and 3.07 eV for the minority spin, which add in squares. In these sums the two spins have 0.13 and 0.20 states per eV and atom, with root-mean-square velocities of 4.83 and 5.92 × 10⁵ m/s. With one relaxation time, the current's spin polarisation is 40%, in favour of the minority spin.", "The remaining notes are on the crystal's structure and ground state.", "The magnetic order is undecided, since the lowest states are too close to rank with confidence."]}, "run_times": {"this_property": ["r²SCAN single point with band energies, 5 runs (12 atoms, 392 k-points, spin-polarised): from 19 s (bands at 42 k-points) to 40 s (bands at 320 k-points) on 16 vCPUs (AMD EPYC), summing to 2.6 min.", "BoltzTraP2, band interpolation and Boltzmann transport, 3 runs (12 atoms): from 6 s (11 bands, 98 irreducible k-points) to 8 s (11 bands, 266 irreducible k-points) on 4 vCPUs, summing to 22 s.", "Together these used 43 vCPU-minutes."]}}